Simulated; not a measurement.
{"formula": "SrGa2S4", "space_group": "Cccm", "property": "vacancy", "of": {"defect": "Ga vacancy", "charge": 0}, "method": {"name": "r²SCAN supercell, relaxed in a fixed cell", "program": "dft", "known_error": "In 25 pure metals the vacancy's energy was 0.3 eV from the measured one on average and up to 1.1 eV off, and five vacancies other than O's in compounds with a gap were 0.2 to 1.1 eV too low; no alloy or metallic compound was checked, and of magnetic compounds only two oxides, whose O vacancies were 0.3 and 0.9 eV too high."}, "notes": ["It is in a supercell of 70 atoms that repeats every 10.5 Å.", "In the compound the chemical potential of Ga is at most its element's, and wherever it is lower, the vacancy costs less by as much.", "Only the neutral defect was calculated, though in a crystal with a gap a charged one may cost less.", "The remaining notes are on the crystal's structure and ground state.", "A real form can lie above another if it is made at high pressure or temperature. DFT can also misrank two forms, as r²SCAN puts rutile above anatase, and hcp Co above bcc.", "The gap in r²SCAN is typically 20 to 30% too narrow, by our tests."], "caution": "The crystal's structure or ground state is in some doubt; see the notes after the results.", "structure": {"cell": {"a": 6.023, "b": 10.508, "c": 10.562}, "sites": [["Sr", "4a", 0, 0, 0.25], ["Ga", "8l", 0.0012, 0.2629, 0], ["S", "8k", 0.25, 0.25, 0.1636], ["S", "8l", 0.2318, 0.9133, 0]], "relaxed_in": "r²SCAN", "starting_structure": "a calculated one from the Materials Project"}, "values": {"formation_energy_with_its_atom_put_in_its_element_eV": 5.14, "the_same_with_no_atom_moved_eV": 5.86, "element_as": "α-Ga (space group Cmce)", "change_of_net_moment_muB": 1.0}, "ground_state": {"method": "r²SCAN", "program": "dft", "energy_above_hull_meV_per_atom": 14, "magnetic_order": "none"}, "notes_on_the_results": {"notes": ["Relaxing moves the nearest atoms: 4 S by between 0.70 Å inwards and 0.13 Å outwards. The only distance that shortens by 0.4 Å or more, to under 3.6 Å, is S–S, from 3.44 to 2.16 Å.", "The crystal's gap in r²SCAN is 3.14 eV, and the vacancy leaves 1.0 electrons in it, about 0.4 eV above the valence band, and 1.0 empty states in it, about 0.9 eV above the valence band, and 2.0 empty states in it, about 2.8 eV above the valence band.", "A learned potential (PET-OMat) gave DFT its first guess. It also pushed the atoms around this vacancy to look for other minima, and the lowest that it reached in that way led DFT to a higher form. From the undistorted crystal, DFT reached the same energy. Seven further starting structures for DFT had a new bond between two of the vacancy's anions, or one anion moved into the empty site. Those gave no clearly lower form. Also relaxed: the same site from a starting structure with bonded anions, 0.07 eV higher (its largest move is S's 0.70 Å, its shortest new contact is S–S at 2.17 Å and its highest filled level lies about 0.3 eV above the valence band); the same site from a starting structure with bonded anions, 0.23 eV higher (its largest move is S's 0.99 Å, its shortest new contact is S–S at 2.12 Å and its highest filled level lies about 0.4 eV above the valence band); the same site from a pushed guess, 0.25 eV higher (its largest move is S's 1.00 Å, its shortest new contact is S–S at 2.13 Å and its highest filled level lies about 0.4 eV above the valence band).", "The remaining notes are on the crystal's structure and ground state.", "The crystal lies 14 meV per atom above another structure of this formula, one from the Materials Project in space group Fddd."]}, "run_times": {"this_property": ["The learned potential PET-OMat, relaxations of a supercell with a vacancy (69 atoms, 1 defect position): 58 s on 16 vCPUs (AMD EPYC).", "r²SCAN relaxation in a fixed cell, 21 runs (6 k-points): from 35 s (70 atoms, 5 steps) to 1.7 min (69 atoms, spin-polarised, 7 steps) on 16 vCPUs, summing to 22 min.", "r²SCAN single point, 23 runs (69 atoms, spin-polarised): from 31 s (6 k-points) to 64 s (15 k-points) on 16 vCPUs, summing to 18 min.", "r²SCAN single point, 2 runs (14 atoms): 9 s (30 k-points) and 11 s (75 k-points) on 4 vCPUs (AMD EPYC).", "Together these used 11 vCPU-hours.", "Its runs, timed or not, include those on the perfect crystal, but not any shared ones behind its element's energy."]}}